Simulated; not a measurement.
{"formula": "AuGa2Se4", "space_group": "P-42m", "property": "orbital make-up of the electronic states", "method": {"name": "r²SCAN+rVV10, with Löwdin's projections of the states", "program": "our DFT code", "known_error": "In our tests on 61 crystals, our DFT code and VASP agreed within 0.05 eV on a centre and 1 point on a share nine times in ten, but another choice of orbitals often changes a share by 10 to 60% of itself, and typically moves a centre by 0.1 eV, or by 0.3 for an early metal's d and 0.7 for a metal's p."}, "notes": ["Our DFT code projects the states on free atoms' orbitals, made orthogonal by Löwdin's method, and our own script averages over energy, so counts and shares are approximate.", "A shell's centre is the mean energy of the middle 80% of its filled states, over all its element's atoms, and its marks are the means around their 10% and 90% points. Its count includes its share of the bonds, so a formally empty shell has one too.", "Energies are from the Fermi level, and states are counted down to −12 eV, or −17 for Ga 4s, Ga 4p and Se 4p. A shell may have gaps between its marks, so its centre is a mean and needn't be a level. Weight in a distant band can pull a mark far out, and the centre too.", "Densities of states are of both spins, and are converged to about 5%, except beside narrow peaks and in dips. Those at the Fermi level are averaged over about 0.1 eV, so beside a steep edge they take in its tail.", "The rest of the states lies in shells that aren't named, such as most elements' outer s, or in no orbital, as between the atoms. Most metals' empty p shells aren't projected on, so their neighbours' counts and shares take in part of that weight.", "These states are calculated without spin–orbit coupling, which would split Au 5d and Se 4p."], "structure": {"cell": {"a": 5.304, "c": 6.096}, "sites": [["Au", "1a", 0, 0, 0], ["Ga", "2f", 0.5, 0, 0.5], ["Se", "4n", 0.2735, 0.2735, 0.252]], "relaxed_in": "r²SCAN+rVV10", "starting_structure": "a calculated one from the Alexandria database"}, "values": {"filled_shells": {"Au 5d": {"electrons_per_atom": 9.6, "centre_eV": -3.56, "lower_mark_eV": -4.8, "upper_mark_eV": -1.2}, "Ga 4s": {"electrons_per_atom": 1.0, "centre_eV": -7.46, "lower_mark_eV": -13.8, "upper_mark_eV": -4.1}, "Ga 4p": {"electrons_per_atom": 1.7, "centre_eV": null, "lower_mark_eV": null, "upper_mark_eV": -1.8}, "Se 4p": {"electrons_per_atom": 4.4, "centre_eV": -3.02, "lower_mark_eV": -6.0, "upper_mark_eV": -0.7}}, "states_at_the_fermi_level_per_eV_per_atom": 0.5, "mean_states_per_eV_per_atom_in_ranges_from_the_fermi_level": {"−1.5 to 0 eV": 0.53, "−0.3 to 0 eV": 0.54, "0 to 0.3 eV": 0.47, "0 to 1.5 eV": 0.095}, "shares_at_the_fermi_level_percent": {"Se 4p": 76, "Au 5d": 17, "Ga 4p": 3, "Ga 4s": 1, "the rest": 4}, "states_at_the_fermi_level_per_eV_per_atom_of_its_element": {"Au 5d": 0.58, "Ga 4s": 0.009, "Ga 4p": 0.045, "Se 4p": 0.66}}, "ground_state": {"method": "r²SCAN+rVV10", "program": "our DFT code", "energy_above_hull_meV_per_atom": 96, "magnetic_order": "none"}, "notes_on_the_results": {"notes": ["Part of Ga 4p lies far down, among the s bands, which pull its lower mark down to −13.4 eV, and can pull its centre too, which comes out at −5.93 eV, so neither is given as a value.", "Within 1.5 eV of the Fermi level the density of states, per eV and atom and averaged over about 0.1 eV, is highest (0.74) at the lower end of that range. Unaveraged, it is under 0.002, as in a gap or a very light band, from about +0.34 to +1.59 eV."]}, "run_times": {"this_property": ["Our DFT code, r²SCAN+rVV10 single point with density of states (7 atoms, 294 k-points, 1,859-point k-mesh for the density of states): 27 s on 16 vCPUs (Intel Xeon)."]}}